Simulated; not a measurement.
{"formula": "CaSc2In3", "space_group": "P4/mmm", "property": "relaxed structure and formation energy", "method": {"name": "r²SCAN", "program": "dft", "known_error": "On alloys and other crystals with few anions or none in our tests, it missed measured formation enthalpies by 0.05 eV per atom and volumes by 1.5% on average. Its competing phases and elements may have used any of our builds. Put on one zero, their energies agreed within 0.13 meV per atom in nine of ten, but about one magnetic run in fifty ended in another state."}, "notes": ["DFT took every step of the relaxation. No distortion of lower symmetry was looked for, except any that an order of spins or orbitals brings, so the crystal may be unstable against one.", "The hull is built from a list of measured and predicted phases of these elements, in the same method. Most of those were relaxed by a learned potential and then loosely by DFT, which in a few left the potential's cell as it was.", "In our tests the cohesive energies of 22 transition metals missed by 0.4 eV per atom on average, and a compound carries its elements' errors in proportion.", "The states at the Fermi level are averaged over about 0.1 eV.", "A label such as In1 counts that element's sites, in the structure's order.", "The formation energy is relative to fcc Ca, hcp Sc (ferromagnetic in r²SCAN, unlike the real metal; the moments lower that metal by about 40 meV per Sc atom) and tetragonal In.", "Our list of phases has no other structure of this formula, so none was compared."], "values": {"formation_energy_eV_per_atom": -0.524, "energy_above_hull_meV_per_atom": 42, "cohesive_energy_eV_per_atom": 3.41, "band_gap_eV": 0.0, "states_at_fermi_level_per_eV_per_atom": 0.67, "unenhanced_sommerfeld_coefficient_mJ_per_K2_per_mol_of_atoms": 1.59, "density_g_per_cm3": 5.44, "volume_Å3_per_atom": 24.15, "magnetic_order": "none", "dimensions_of_bonding": 3, "is_polar": false, "nearest_neighbours_Å": {"Sc–In": 3.08, "Ca–In": 3.3}, "neighbours": {"Ca": "8 In at 3.30 Å and 4 Ca at 3.62 Å", "Sc": "8 In (4 at 3.08 and 4 at 3.09 Å) and 5 Sc (1 at 3.46 and 4 at 3.62 Å)", "In1": "8 Sc at 3.09 Å and 6 In (2 at 3.44 and 4 at 3.62 Å)", "In2": "4 Sc at 3.08 Å, 4 Ca at 3.30 Å and 5 In (1 at 3.44 and 4 at 3.62 Å)"}, "shortest_distances_of_other_pairs_Å": {"Ca–Sc": 3.8}, "lowest_mixture_of_other_formulas": [{"formula": "ScIn", "space_group": "P4/mmm", "share_of_atoms": 0.667, "formation_energy_eV_per_atom": -0.556, "structure_is_from": "the Materials Project"}, {"formula": "CaIn", "space_group": "I4/mmm", "share_of_atoms": 0.333, "formation_energy_eV_per_atom": -0.586, "structure_is_from": "the Materials Project"}], "energy_above_that_mixture_meV_per_atom": 42, "lower_form_from_a_second_start": {"space_group": "P4/mmm", "cell": {"a": 3.27, "c": 13.367}, "sites": [["Ca", "1a", 0, 0, 0], ["Sc", "2g", 0, 0, 0.3404], ["In", "1d", 0.5, 0.5, 0.5], ["In", "2h", 0.5, 0.5, 0.1807]]}}, "structure": {"cell": {"a": 3.619, "c": 11.062}, "sites": [["Ca", "1a", 0, 0, 0], ["Sc", "2g", 0, 0, 0.3434], ["In", "1d", 0.5, 0.5, 0.5], ["In", "2h", 0.5, 0.5, 0.1889]], "relaxed_in": "r²SCAN", "before_relaxation": {"source": "a calculated one from the Alexandria database", "space_group": "P4/mmm", "cell": {"a": 3.493, "c": 11.957}, "sites": [["Ca", "1a", 0, 0, 0], ["Sc", "2g", 0, 0, 0.3414], ["In", "1d", 0.5, 0.5, 0.5], ["In", "2h", 0.5, 0.5, 0.1847]]}}, "notes_on_the_results": {"notes": ["Started from a learned potential's guess instead, DFT relaxes the crystal into another form, with space group P4/mmm and 23.82 Å³ per atom, which is 13 meV per atom lower, and which the energy above the hull doesn't count. That form is ferromagnetic, with moments of up to 0.28 μB within atomic spheres.", "Neighbours in that form: Ca has 4 Ca at 3.27 Å and 8 In at 3.34 Å [cuboctahedron]. Sc has 8 In at 3.15 Å and 4 Sc at 3.27 Å [cuboctahedron]. In1 has 8 Sc at 3.15 Å and 4 In at 3.27 Å [cuboctahedron]. In2 has 4 Sc at 3.15 Å, 4 In at 3.27 Å and 4 Ca at 3.34 Å [cuboctahedron].", "The other values and the later notes are of the crystal, and not of that form.", "No lower state came from starting with parallel or opposed spins. The first, coarse run had moments, which died in the relaxation."]}, "run_times": {"relaxation_and_ground_state": ["The learned potential PET-MAD, first guess at the structure, which DFT may not use (6 atoms): 12 s on 4 vCPUs (AMD EPYC).", "r²SCAN single point, 26 runs: from 8 s (6 atoms, 256 k-points, light settings) to 28 s (6 atoms, 256 k-points, spin-polarised, light settings) on 4 vCPUs (AMD EPYC), summing to 7.8 min.", "r²SCAN single point, 2 runs (spin-polarised): 13 s (12 atoms, 338 k-points) and 16 s (24 atoms, 64 k-points, light settings) on 16 vCPUs (AMD EPYC).", "r²SCAN relaxation, 4 runs (6 atoms): from 9 s (588 k-points, 5 steps) to 24 s (256 k-points, spin-polarised, 6 steps) on 16 vCPUs (AMD EPYC), summing to 60 s.", "r²SCAN relaxation, 2 runs (6 atoms, 128 k-points, spin-polarised): 21 s (2 steps) and 32 s (6 steps) on 4 vCPUs (AMD EPYC).", "r²SCAN single point with band energies (6 atoms, 324 k-points, bands at 156 k-points): 18 s on 4 vCPUs (AMD EPYC).", "Together these used 61 vCPU-minutes."]}}